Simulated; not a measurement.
{"formula": "Cr3Ir", "space_group": "Pm-3n", "property": "magnetic ground state among collinear orders", "method": {"name": "r²SCAN", "program": "dft", "known_error": "On metals of V to Ni other than oxides and halides in our tests, it told rightly whether a magnet has a net moment or is an antiferromagnet in 82 of 96, made strong magnets' net moments 14% too large on average, and gave moments to 13 of 22 that have no magnetic order."}, "notes": ["The moments are spins alone, and a site's is that within a sphere whose radius is about 0.4 of its atom's shortest bond.", "The values with spin–orbit coupling rest on a further run, with no atom moved and the spins started along c. All the others leave it out.", "A real form can lie above another if it is made at high pressure or temperature. DFT can also misrank two forms, as r²SCAN puts rutile above anatase, and hcp Co above bcc.", "r²SCAN puts the magnetic metals Cr, Fe and Co too low in energy beside many of their compounds, so one that has been made can seem unstable, most of all where that element is among its competing phases.", "r²SCAN can give a metal moments that are too large, or that the real one lacks, and can choose the wrong order."], "caution": "Some of these results are doubtful; see the notes after them.", "structure": {"cell": {"a": 4.716}, "sites": [["Cr", "6c", 0.25, 0, 0.5], ["Ir", "2a", 0, 0, 0]], "relaxed_in": "r²SCAN", "starting_structure": "a measured one from the Crystallography Open Database"}, "values": {"magnetic_order": "antiferromagnetic", "kind_of_order_is_decided_in_this_method": true, "net_moment_μB_per_formula_unit": 0.0, "site_moments_μB": {"Cr": [2.04, -2.04]}, "with_spin_orbit": {"sizes_of_spin_moments_μB": {"Cr": 2.04}}, "without_it_on_the_same_k_points": {"sizes_of_spin_moments_μB": {"Cr": 2.03}}, "list_of_orders": [{"order": "the ground state's order (spins opposed in all of the Cr–Cr pairs at 2.36 Å and half at 2.89 Å)", "energy_meV_per_magnetic_atom": -251}, {"order": "spins opposed in 2/3 of the Cr–Cr pairs at 2.36 Å and 1/3 at 2.89 Å", "energy_meV_per_magnetic_atom": -192}, {"order": "spins opposed in half of the Cr–Cr pairs at 2.36 Å and half at 2.89 Å", "energy_meV_per_magnetic_atom": -142}, {"order": "spins opposed in none of the Cr–Cr pairs at 2.36 Å and 2/3 at 2.89 Å (1.4 μB on Cr)", "energy_meV_per_magnetic_atom": -50}, {"order": "parallel spins (0.9 μB on Cr)", "energy_meV_per_magnetic_atom": 0}]}, "ground_state": {"method": "r²SCAN", "program": "dft", "energy_above_hull_meV_per_atom": 89}, "notes_on_the_results": {"notes": ["By their coarse meshes of k-points, the list's energies can be several meV off.", "Another structure of this formula, one built by analogy with a form of Mn₃Ir, in space group Cmcm, lies 7 meV per atom below the crystal.", "Spins are opposed in all of the Cr–Cr pairs at 2.36 Å and in half at 2.89 Å. The spins form alternating (111) layers, 1.4 Å apart.", "This is the lowest state found from 32 collinear starts. The list's distances and energies, per Cr, are from rougher runs with fewer k-points, on one structure close to the final one. With the two compared states relaxed and with the full k-points, this state lies 231 meV per Cr below parallel spins.", "In its magnetic order, a distortion strains the crystal by up to 1.2%, which is averaged out in the structure that is given."]}}